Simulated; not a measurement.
{"formula": "CoNiP", "space_group": "P-62m", "property": "plasma frequency and Fermi velocity", "method": {"name": "r²SCAN", "program": "The DFT code and BoltzTraP2 26.3.1", "known_error": "In our tests on 28 metals, its plasma frequencies missed the measured ones by 13% in the median and were mostly too high, most of all in the magnets Fe and FeSn, at 1.7 and 2.6 times the measured."}, "notes": ["BoltzTraP2 interpolated the bands from 209 irreducible k-points. The sums over the Fermi surface are at 300 K, without spin–orbit coupling. The plasma frequency is Drude's, unscreened. All electrons are taken to have one mean free path λ, which isn't calculated. Correlations that make electrons heavier are left out."], "values": {"plasma_frequency_eV": 2.05, "rms_fermi_velocity_1e5_m_per_s": 2.44, "resistivity_times_mean_free_path_1e-16_ohm_m2": 32.0, "lowest_plasma_frequency_eV": 2.05, "highest_plasma_frequency_eV": 2.06, "resistivity_times_mean_free_path_along_best_axis_1e-16_ohm_m2": 26.2, "resistivity_times_mean_free_path_along_worst_axis_1e-16_ohm_m2": 36.1}, "structure": {"cell": {"a": 5.747, "c": 3.315}, "sites": [["Co", "3f", 0.2619, 0, 0], ["Ni", "3g", 0.6051, 0, 0.5], ["P", "1b", 0, 0, 0.5], ["P", "2c", "1/3", "2/3", 0]], "relaxed_in": "r²SCAN", "starting_structure": "a calculated one from the Materials Project"}, "ground_state": {"method": "r²SCAN", "program": "dft", "energy_above_hull_meV_per_atom": 0, "magnetic_order": "none"}, "notes_on_the_results": {"notes": ["The plasma frequency is 2.06 eV in the ab plane and 2.05 along c, with a root mean square of 2.05. On their own k-mesh, these sums have 0.29 states per eV and atom at the Fermi level.", "The resistivity times λ is 36.1 × 10⁻¹⁶ Ω m² in the ab plane and 26.2 along c, with a harmonic mean of 32.0."]}, "run_times": {"this_property": ["r²SCAN single point with band energies, 2 runs (9 atoms, 588 k-points): 43 s (bands at 80 k-points) and 67 s (bands at 209 k-points) on 4 vCPUs (Intel Xeon).", "r²SCAN single point with band energies (9 atoms, 588 k-points, bands at 320 k-points): 30 s on 16 vCPUs (Intel Xeon).", "BoltzTraP2, band interpolation and Boltzmann transport, 2 runs (9 atoms, 6 bands): 4 s (80 irreducible k-points) and 5 s (209 irreducible k-points) on 4 vCPUs (AMD EPYC).", "Together these used 16 vCPU-minutes."]}}